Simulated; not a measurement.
{"subject": "Diffusion of Cl in place of Si, with one Si vacancy, along the Σ5 (310)[001] symmetric tilt boundary of CoSi2 (fluorite)", "series": ["Vacancies, alone or with a guest, diffusing along the Σ5 (310)[001] symmetric tilt boundary of CoSi2 (fluorite), in which the moving element changes", "Diffusion of Cl in place of Si, with one Si vacancy, along grain boundaries of CoSi2 (fluorite), in which the boundary changes"], "method": "Plane-wave PAW r²SCAN, at a cutoff of 510 eV, with no spin–orbit coupling, zero-point energy, tunnelling or entropy. The periodic cell has 174 sites and one defect, 8.4 Å from its images. Its size is fixed, as are the atoms at its second boundary, 12.4 Å away. The perfect crystal's cell has 96 sites, and meshes that are about as dense. A learned potential proposed the defect's forms and the hops between them, some of several atoms at once, within about 4.5 Å of the boundary. An optimiser of ours then relaxed on r²SCAN's forces the forms that might be lowest, and the forms and saddles of the lowest routes, aiming at 0.03 eV/Å, on 4 k-points and with a Gaussian smearing of 0.25 eV. Those runs had no spin. It passed by those of the host's hops that the potential, corrected by the case's DFT results, put about 0.3 eV or more under their route's top. For some lesser hop it found only a path that stays under the route's top, and no saddle. Hops in which atoms pass from site to site in a ring round the cell, or that take an antisite about half its width from the rest of the defect, were left out. Each relaxed hop was traced from end to end, in steps that move no atom by more than about 1 Å, so a short one may have no points but its ends and its top. No frequencies were calculated. Each energy is a single point on 26 k-points, with a search for lower electronic states, extrapolated from a smearing of 0.15 eV. There the program solves a few k-points and interpolates to the rest, and the search's trials take a coarser mesh. The other methods are such single points on r²SCAN's deciding structures, on 26 k-points, scaled to their own volume of CoSi2: PBEsol (390 eV, lengths × 0.9993) and RPBE (390 eV, lengths × 1.0144). Lengths, charges and moments are r²SCAN's. A route is a chain of hops that carries Cl on without end, at least partly along the named direction, and its migration barrier is its highest point over that defect's lowest form. A guest and its vacancy or extra atom travel together, within about half the cell's width, so routes on which they part are left out. Of the host's atoms only Si was sent from site to site, so forms and routes with antisites weren't sought, though any that turned up count. They could raise or lower the barrier. Each migration barrier counts from the lowest state in its own cell, so where the boundary binds the mover it can have a higher one than the crystal and still carry more.", "known_errors": "In random cases without a gap, a second search, twice as hard and on another potential, changed the easiest direction's value by 0.03 eV on average (2% of the mean value), and by over 0.1 eV in 4 of 32, and the other direction's by 0.02 eV on average (1% of the mean value), and by over 0.1 eV in 3 of 32. In tests, mostly of metals' grain boundaries, a new search in a cell of about twice the area changed the easiest direction's value by 0.15 eV on average (8% of the mean value), and by over 0.1 eV in 7 of 12, and the other direction's by 0.13 eV on average (6% of the mean value), and by over 0.1 eV in 3 of 11. One ordered boundary or interface at 0 K isn't a real one, which is more disordered and has many routes. ", "lab_check": "Too few measurements could be compared to pass or fail our migration barriers in conducting compounds. The mean error of r²SCAN was 1.56 eV for 3 loosely measured activation energies of guests in films of TiN (205% of their size, with all of ours too high). Such measurements disagree widely, and a film may have open gaps between its grains.", "clean_boundary": {"method": "r²SCAN", "crystal": "fluorite", "sigma": 5, "disorientation_deg": 36.87, "energy_J_m2": 1.29, "excess_volume_A": 0.22, "roomiest_hole_radius_A": 2.49, "roomiest_hole_radius_in_the_bulk_A": 2.3, "repeat_in_coincidence_cells": 2, "found_by": "A search of 6,984 trials on interatomic potentials, ranked by the learned PET-MAD, varied the grains' slide, the boundary's number of atoms and its repeat, at the crystal's composition. r²SCAN relaxed the lowest candidates, and this is the lowest of those that ended soundly, or the simplest that ties with it. Another form lies within 3% of its energy."}, "doubts": ["At the boundary a lone Si vacancy's lowest form has antisites in r²SCAN. Those weren't sought systematically beside the guest, so the pair may be only metastable, and its values don't compare with that vacancy's.", "Some of these results are doubtful; see the notes after them."], "in_the_perfect_crystal": [{"defect": "Cl in place of Si, with one Si vacancy", "searched": {"PET-MAD": {"starts": 99, "forms": 7, "paths": 13}, "r²SCAN": {"forms": 2, "paths": 2}}, "forms": [{"form": "A", "Cl": {"neighbours_A": {"Co": [2.23, 2.23, 2.28, 2.29]}, "next_atom_beyond_those_A": 2.8, "Voronoi_volume_A3": 15.2, "from_the_nearest_Si_site_A": 0.17, "Bader_charge_e": -0.57}, "emptiest_Si_site_before_it_was_emptied": {"neighbours_A": {"Co": [2.3, 2.3, 2.3, 2.3], "Si": [2.66, 2.66, 2.66, 2.66, 2.66, 2.66]}, "next_atom_beyond_those_A": 3.76, "Voronoi_volume_A3": 13.5}, "nearest_atom_to_that_site_now_A": 2.15, "Cl_to_that_A": 2.49, "over_the_lowest_form_eV": {"r²SCAN": 0.0}}, {"form": "B", "Cl": {"neighbours_A": {"Co": [2.25, 2.25, 2.26, 2.29], "Si": [2.78, 2.78, 2.79, 2.79, 2.82, 2.82]}, "next_atom_beyond_those_A": 3.69, "Voronoi_volume_A3": 14.3, "from_the_nearest_Si_site_A": 0.04, "Bader_charge_e": -0.56}, "emptiest_Si_site_before_it_was_emptied": {"neighbours_A": {"Co": [2.3, 2.3, 2.3, 2.3], "Si": [2.66, 2.66, 2.66, 2.66, 2.66, 2.66]}, "next_atom_beyond_those_A": 3.76, "Voronoi_volume_A3": 13.5}, "nearest_atom_to_that_site_now_A": 2.15, "Cl_to_that_A": 3.72, "over_the_lowest_form_eV": {"r²SCAN": 0.71}}], "main_hops": [{"hop": 1, "between_forms": ["A", "A"], "atoms_that_move_A": [["Cl", 2.32]], "Cl_at_the_top": {"neighbours_A": {"Co": [2.13, 2.14]}, "next_atom_beyond_those_A": 2.81, "Voronoi_volume_A3": 17.0, "Bader_charge_e": -0.58}, "top_over_its_two_ends_eV": {"r²SCAN": [1.04, 1.04]}, "top_over_the_lowest_form_eV": {"r²SCAN": 1.04}}, {"hop": 2, "between_forms": ["A", "B"], "atoms_that_move_A": [["Si", 2.77]], "Si_at_the_top": {"neighbours_A": {"Co": [2.13, 2.17]}, "next_atom_beyond_those_A": 2.52, "Voronoi_volume_A3": 15.4, "Bader_charge_e": 0.69}, "top_over_its_two_ends_eV": {"r²SCAN": [1.94, 1.23]}, "top_over_the_lowest_form_eV": {"r²SCAN": 1.94}}], "lowest_route_in_any_direction": {"hops_in_a_repeat": 6, "repeat_A": 3.76, "highest_hop": 2, "migration_barrier_eV": {"r²SCAN": 1.94, "PBEsol": 1.72, "RPBE": 1.61}}}], "at_the_boundary": [{"defect": "Cl in place of Si, with one Si vacancy", "searched": {"PET-MAD": {"starts": 693, "forms": 438, "paths": 691}, "r²SCAN": {"forms": 69, "paths": 52, "further_tops_looked_at": 55}}, "forms": [{"form": "A", "Cl": {"height_A": 1.03, "neighbours_A": {"Co": [2.15], "Si": [2.38, 2.44]}, "next_atom_beyond_those_A": 2.71, "Voronoi_volume_A3": 16.8, "from_the_nearest_Si_site_A": 0.17, "Bader_charge_e": -0.78}, "emptiest_Si_site_before_it_was_emptied": {"height_A": 0.02, "neighbours_A": {"Co": [2.24, 2.26, 2.27], "Si": [2.42, 2.46, 2.46, 2.66]}, "next_atom_beyond_those_A": 2.93, "Voronoi_volume_A3": 13.5}, "nearest_atom_to_that_site_now_A": 2.23, "Cl_to_that_A": 3.58, "over_the_lowest_form_eV": {"r²SCAN": 0.0}}, {"form": "B", "Cl": {"height_A": 0.43, "neighbours_A": {"Co": [2.22, 2.25]}, "next_atom_beyond_those_A": 2.68, "Voronoi_volume_A3": 19.7, "from_the_nearest_Si_site_A": 0.72, "Bader_charge_e": -0.59}, "emptiest_Si_site_before_it_was_emptied": {"height_A": 2.06, "neighbours_A": {"Co": [2.27, 2.27, 2.29, 2.69], "Si": [2.42, 2.58, 2.6, 2.63, 2.71, 2.75]}, "next_atom_beyond_those_A": 3.53, "Voronoi_volume_A3": 13.5}, "nearest_atom_to_that_site_now_A": 1.81, "Cl_to_that_A": 1.81, "host_atoms_well_off_their_sites": 1, "over_the_lowest_form_eV": {"r²SCAN": 0.02}}, {"form": "C", "Cl": {"height_A": 0.28, "neighbours_A": {"Co": [2.26, 2.29, 2.34], "Si": [2.53]}, "next_atom_beyond_those_A": 2.87, "Voronoi_volume_A3": 18.3, "from_the_nearest_Si_site_A": 0.54, "Bader_charge_e": -0.6, "moment_muB": -0.0}, "emptiest_Si_site_before_it_was_emptied": {"height_A": 1.97, "neighbours_A": {"Co": [2.28, 2.29, 2.46, 2.53], "Si": [2.43, 2.59, 2.63, 2.64, 2.69, 2.77]}, "next_atom_beyond_those_A": 3.72, "Voronoi_volume_A3": 13.7}, "nearest_atom_to_that_site_now_A": 1.95, "Cl_to_that_A": 1.95, "over_the_lowest_form_eV": {"r²SCAN": 1.1}}, {"form": "D", "Cl": {"height_A": 0.24, "neighbours_A": {"Si": [2.24, 2.56, 2.7], "Co": [2.25, 2.32]}, "next_atom_beyond_those_A": 3.13, "Voronoi_volume_A3": 18.0, "from_the_nearest_Si_site_A": 1.6, "Bader_charge_e": -0.79, "moment_muB": -0.0}, "emptiest_Si_site_before_it_was_emptied": {"height_A": 0.01, "neighbours_A": {"Co": [2.25, 2.26, 2.31, 2.32], "Si": [2.42, 2.43, 2.67]}, "next_atom_beyond_those_A": 3.09, "Voronoi_volume_A3": 13.7}, "nearest_atom_to_that_site_now_A": 2.15, "Cl_to_that_A": 2.36, "over_the_lowest_form_eV": {"r²SCAN": 1.23}}, {"form": "E", "Cl": {"height_A": 1.27, "neighbours_A": {"Co": [2.19, 2.22, 2.85], "Si": [2.59, 2.66, 2.83, 2.84, 2.84, 2.86]}, "next_atom_beyond_those_A": 3.52, "Voronoi_volume_A3": 16.0, "from_the_nearest_Si_site_A": 0.23, "Bader_charge_e": -0.62}, "emptiest_Si_site_before_it_was_emptied": {"height_A": 0.02, "neighbours_A": {"Co": [2.24, 2.26, 2.27], "Si": [2.42, 2.46, 2.46, 2.66]}, "next_atom_beyond_those_A": 2.93, "Voronoi_volume_A3": 13.5}, "nearest_atom_to_that_site_now_A": 2.0, "Cl_to_that_A": 4.2, "over_the_lowest_form_eV": {"r²SCAN": 1.54}}, {"form": "F", "Cl": {"height_A": 0.03, "neighbours_A": {"Co": [2.16, 2.19, 2.26]}, "next_atom_beyond_those_A": 2.61, "Voronoi_volume_A3": 14.8, "from_the_nearest_Si_site_A": 0.29, "Bader_charge_e": -0.61, "moment_muB": -0.0}, "emptiest_Si_site_before_it_was_emptied": {"height_A": 0.96, "neighbours_A": {"Co": [2.18], "Si": [2.39, 2.44, 2.46, 2.51, 2.67, 2.7]}, "next_atom_beyond_those_A": 3.3, "Voronoi_volume_A3": 15.0}, "nearest_atom_to_that_site_now_A": 2.08, "Cl_to_that_A": 3.62, "over_the_lowest_form_eV": {"r²SCAN": 1.65}}, {"form": "G", "Cl": {"height_A": 1.09, "neighbours_A": {"Co": [2.33, 2.35], "Si": [2.56, 2.68, 2.75]}, "next_atom_beyond_those_A": 3.05, "Voronoi_volume_A3": 18.3, "from_the_nearest_Si_site_A": 0.81, "Bader_charge_e": -0.6, "moment_muB": 0.01}, "emptiest_Si_site_before_it_was_emptied": {"height_A": 0.07, "neighbours_A": {"Co": [2.33, 2.35, 2.37, 2.4], "Si": [2.46, 2.58, 2.67, 2.9, 2.9, 2.95]}, "next_atom_beyond_those_A": 3.34, "Voronoi_volume_A3": 13.3}, "nearest_atom_to_that_site_now_A": 2.19, "Cl_to_that_A": 2.34, "host_atoms_well_off_their_sites": 1, "over_the_lowest_form_eV": {"r²SCAN": 1.81}}, {"form": "H", "Cl": {"height_A": 0.0, "neighbours_A": {"Co": [2.17, 2.21, 2.22]}, "next_atom_beyond_those_A": 2.52, "Voronoi_volume_A3": 15.0, "from_the_nearest_Si_site_A": 0.08, "Bader_charge_e": -0.65, "moment_muB": 0.02}, "emptiest_Si_site_before_it_was_emptied": {"height_A": 1.17, "neighbours_A": {"Co": [2.21, 2.3, 2.38], "Si": [2.41, 2.56, 2.59, 2.6, 2.67, 2.79]}, "next_atom_beyond_those_A": 3.48, "Voronoi_volume_A3": 13.8}, "nearest_atom_to_that_site_now_A": 2.26, "Cl_to_that_A": 3.94, "over_the_lowest_form_eV": {"r²SCAN": 1.88}}, {"form": "I", "Cl": {"height_A": 0.07, "neighbours_A": {"Co": [2.25, 2.25, 2.42], "Si": [2.36, 2.51]}, "next_atom_beyond_those_A": 2.89, "Voronoi_volume_A3": 16.0, "from_the_nearest_Si_site_A": 0.4, "Bader_charge_e": -0.73, "moment_muB": 0.01}, "emptiest_Si_site_before_it_was_emptied": {"height_A": 1.95, "neighbours_A": {"Co": [2.29, 2.31, 2.38], "Si": [2.39, 2.55, 2.63, 2.64, 2.8, 2.82]}, "next_atom_beyond_those_A": 3.36, "Voronoi_volume_A3": 14.4}, "nearest_atom_to_that_site_now_A": 2.16, "Cl_to_that_A": 3.25, "over_the_lowest_form_eV": {"r²SCAN": 2.03}}, {"form": "J", "Cl": {"height_A": 1.14, "neighbours_A": {"Co": [2.22, 2.25]}, "next_atom_beyond_those_A": 2.58, "Voronoi_volume_A3": 16.6, "from_the_nearest_Si_site_A": 0.67, "Bader_charge_e": -0.62, "moment_muB": -0.0}, "emptiest_Si_site_before_it_was_emptied": {"height_A": 0.19, "neighbours_A": {"Co": [2.34, 2.4, 2.51, 2.51, 2.52], "Si": [2.54, 2.56, 2.58, 2.66, 2.94]}, "next_atom_beyond_those_A": 3.38, "Voronoi_volume_A3": 13.6}, "nearest_atom_to_that_site_now_A": 2.45, "Cl_to_that_A": 3.93, "host_atoms_well_off_their_sites": 1, "over_the_lowest_form_eV": {"r²SCAN": 2.85}}], "main_hops": [{"hop": 1, "between_forms": ["D", "F"], "atoms_that_move_A": [["Cl", 2.33]], "Cl_at_the_top": {"height_A": 0.0, "neighbours_A": {"Si": [2.25, 2.8, 2.83, 2.86], "Co": [2.41, 2.55, 2.89]}, "next_atom_beyond_those_A": 2.93, "Voronoi_volume_A3": 15.9, "Bader_charge_e": -0.72, "moment_muB": 0.01}, "top_over_its_two_ends_eV": {"r²SCAN": [1.0, 0.58]}, "top_over_the_lowest_form_eV": {"r²SCAN": 2.23}}, {"hop": 2, "between_forms": ["I", "C"], "atoms_that_move_A": [["Si", 2.54]], "Si_at_the_top": {"height_A": 2.09, "neighbours_A": {"Co": [2.17, 2.3]}, "next_atom_beyond_those_A": 2.53, "Voronoi_volume_A3": 15.7, "Bader_charge_e": 0.4, "moment_muB": 0.01}, "top_over_its_two_ends_eV": {"r²SCAN": [0.3, 1.23]}, "top_over_the_lowest_form_eV": {"r²SCAN": 2.33}}, {"hop": 3, "between_forms": ["H", "E"], "atoms_that_move_A": [["Cl", 4.16]], "Cl_at_the_top": {"height_A": 0.47, "neighbours_A": {"Si": [2.09], "Co": [2.1]}, "next_atom_beyond_those_A": 2.7, "Voronoi_volume_A3": 17.5, "Bader_charge_e": -0.77, "moment_muB": 0.0}, "top_over_its_two_ends_eV": {"r²SCAN": [0.99, 1.33]}, "top_over_the_lowest_form_eV": {"r²SCAN": 2.87}}, {"hop": 4, "between_forms": ["G", "J"], "atoms_that_move_A": [["Si", 2.52]], "Si_at_the_top": {"height_A": 0.16, "neighbours_A": {"Co": [2.21, 2.3], "Si": [2.29]}, "next_atom_beyond_those_A": 2.9, "Voronoi_volume_A3": 17.1, "Bader_charge_e": 0.44, "moment_muB": -0.0}, "top_over_its_two_ends_eV": {"r²SCAN": [1.25, 0.2]}, "top_over_the_lowest_form_eV": {"r²SCAN": 3.06}}, {"hop": 5, "between_forms": ["one that isn't listed", "J"], "atoms_that_move_A": [["Si", 2.54], ["Cl", 1.0]], "Cl_at_the_top": {"height_A": 1.22, "neighbours_A": {"Co": [2.23, 2.25]}, "next_atom_beyond_those_A": 2.6, "Voronoi_volume_A3": 17.2, "Bader_charge_e": -0.62, "moment_muB": 0.0}, "top_over_the_lowest_form_eV": {"r²SCAN": 3.06}}], "lowest_route_along_[001]": {"hops_in_a_repeat": 20, "repeat_A": {"[001]": 10.63, "[1-30]": 0.0}, "highest_hop": 2, "migration_barrier_eV": {"r²SCAN": 2.33, "PBEsol": 2.21, "RPBE": 2.07}}, "lowest_route_along_[1-30]": {"hops_in_a_repeat": 20, "repeat_A": {"[001]": 0.0, "[1-30]": 8.4}, "highest_hop": 5, "migration_barrier_eV": {"r²SCAN": 3.06, "PBEsol": 2.9, "RPBE": 2.76}}}], "result": {"in the perfect crystal": {"migration_barrier_eV": {"r²SCAN": 1.94, "PBEsol": 1.72, "RPBE": 1.61}}, "along [001]": {"migration_barrier_eV": {"r²SCAN": 2.33, "PBEsol": 2.21, "RPBE": 2.07}}, "along [1-30]": {"migration_barrier_eV": {"r²SCAN": 3.06, "PBEsol": 2.9, "RPBE": 2.76}}, "segregation_energy_eV_negative_if_bound": {"r²SCAN": -3.01, "PBEsol": -2.81, "RPBE": -2.63}, "easiest_top_over_the_lowest_state_in_the_perfect_crystal_eV": {"r²SCAN": -0.68, "PBEsol": -0.61, "RPBE": -0.55}, "easiest_direction_less_the_perfect_crystal_eV": {"r²SCAN": 0.39, "PBEsol": 0.48, "RPBE": 0.47}, "agreement": "The methods agree on the sign. In r²SCAN, PBEsol and RPBE the migration barrier is higher along the boundary. They span 0.09 eV, or 19% of the largest.", "with_the_segregation_energy_counted": {"about": "That difference plus the segregation energy is the change in the activation energy of the flux that this defect carries, while it's dilute and in equilibrium with the perfect crystal. A strongly bound one soon fills its sites, and then gains less. Another defect may carry more.", "easiest_direction_less_the_perfect_crystal_eV": {"r²SCAN": -2.62, "PBEsol": -2.33, "RPBE": -2.16}, "agreement": "The methods agree on the sign. In r²SCAN, PBEsol and RPBE that flux has a lower activation energy along the boundary. They span 0.46 eV, or 18% of the largest."}, "log10_rates": {"about": "The common logarithm of (kT/h) exp(−E/kT), per second, with that migration barrier as E. The prefactor is assumed, and entropies and correlation are left out, so it may be off by a few powers of ten. It's for a defect that is already there.", "at_100_C": {"easiest direction": {"r²SCAN": -18.6, "PBEsol": -17.0, "RPBE": -15.1, "spread": 3.5}, "perfect crystal": {"r²SCAN": -13.3, "PBEsol": -10.3, "RPBE": -8.9, "spread": 4.4}}, "at_400_C": {"easiest direction": {"r²SCAN": -4.3, "PBEsol": -3.4, "RPBE": -2.4, "spread": 1.9}, "perfect crystal": {"r²SCAN": -1.4, "PBEsol": 0.3, "RPBE": 1.1, "spread": 2.5}}}}, "structures": {"of": "Cl in place of Si, with one Si vacancy, at the boundary, relaxed in r²SCAN", "cell_A": [[10.6311, 0.0, 0.0], [0.0, 8.4046, 0.0], [0.0, 0.0, 24.8159]], "boundary_at_z_A": 12.41, "symbols": "Co Co Co Co Co Co Co Co Co Co Si Si Si Si Si Si Si Si Si Si Si Si Si Si Si Si Si Si Si Si Co Co Co Co Co Co Co Co Co Co Co Co Co Co Co Co Co Co Co Co Co Co Co Co Co Co Co Co Co Co Co Co Co Co Co Co Co Co Co Co Co Co Co Co Co Co Co Co Si Si Si Si Si Si Si Si Si Si Si Si Si Si Si Si Si Si Si Si Si Si Si Si Si Si Si Si Si Si Si Si Si Si Si Si Si Si Si Si Si Si Si Si Si Si Si Si Si Si Si Si Si Si Si Si Si Si Si Si Si Si Si Si Si Si Si Si Si Si Si Si Si Si Si Si Si Si Si Si Si Si Si Si Si Si Si Si Si Si Si Si Si Si Cl", "lowest_form_A": [[2.72, 0.79, 0.03], [8.02, 0.85, 0.06], [5.47, 6.51, 1.22], [7.83, 4.4, 1.83], [2.63, 4.32, 1.97], [8.08, 4.06, 22.85], [5.45, 6.57, 23.54], [0.08, 6.29, 23.7], [10.61, 3.74, 24.37], [4.04, 4.79, 24.64], [3.66, 7.07, 0.01], [0.06, 6.96, 0.96], [9.3, 2.71, 1.14], [1.3, 2.67, 1.15], [3.94, 2.69, 1.15], [6.72, 2.5, 1.17], [1.42, 0.26, 1.95], [9.24, 0.24, 1.96], [4.04, 0.05, 1.97], [6.64, 0.03, 1.98], [1.36, 8.12, 22.98], [9.35, 8.11, 22.99], [9.25, 2.19, 23.51], [1.4, 2.17, 23.52], [6.73, 2.35, 23.58], [3.94, 2.54, 23.59], [6.38, 4.64, 24.62], [8.87, 5.31, 24.75], [1.8, 5.15, 24.79], [7.25, 7.15, 24.79], [5.31, 1.78, 2.72], [10.61, 1.85, 2.8], [2.66, 7.72, 3.63], [7.99, 7.73, 3.67], [10.6, 5.19, 4.45], [5.31, 5.14, 4.58], [7.95, 2.67, 5.33], [2.66, 2.64, 5.36], [10.62, 0.16, 6.15], [5.29, 0.15, 6.22], [2.67, 6.0, 6.99], [7.96, 6.05, 7.03], [0.0, 3.54, 7.88], [5.3, 3.45, 7.98], [2.48, 0.87, 8.81], [7.99, 1.0, 8.8], [0.1, 7.2, 9.52], [5.29, 6.8, 9.62], [8.18, 4.49, 10.33], [2.58, 4.35, 10.39], [5.28, 1.87, 11.06], [10.63, 2.07, 11.44], [-0.08, 4.73, 11.96], [6.58, 3.65, 12.2], [7.91, 7.66, 12.44], [2.67, 7.5, 12.47], [5.2, 1.82, 13.56], [2.76, 3.95, 14.22], [8.02, 4.08, 14.35], [5.32, 6.61, 15.13], [0.02, 6.62, 15.16], [7.96, 0.72, 16.01], [2.64, 0.69, 16.03], [0.03, 3.23, 16.82], [5.33, 3.27, 16.94], [2.68, 5.76, 17.71], [7.97, 5.78, 17.74], [0.01, 8.28, 18.57], [5.32, 8.27, 18.6], [7.98, 2.39, 19.42], [2.66, 2.38, 19.42], [10.62, 4.88, 20.21], [5.31, 4.9, 20.33], [8.03, 7.47, 21.16], [2.68, 7.44, 21.17], [10.63, 1.37, 21.96], [5.32, 1.63, 22.03], [2.46, 4.04, 22.77], [9.26, 6.0, 2.78], [1.36, 5.99, 2.81], [3.98, 5.96, 2.88], [6.67, 6.0, 3.01], [9.23, 3.53, 3.62], [6.61, 3.48, 3.66], [1.34, 3.5, 3.67], [3.98, 3.47, 3.68], [1.32, 0.99, 4.49], [4.0, 0.98, 4.5], [6.61, 0.98, 4.52], [9.29, 1.01, 4.5], [1.32, 6.86, 5.3], [3.99, 6.87, 5.34], [9.3, 6.87, 5.34], [6.63, 6.88, 5.37], [1.31, 4.34, 6.14], [9.29, 4.35, 6.17], [3.99, 4.28, 6.23], [6.63, 4.32, 6.25], [9.28, 1.86, 7.03], [1.3, 1.83, 7.03], [3.92, 1.78, 7.1], [6.66, 1.82, 7.06], [1.36, 7.67, 7.7], [9.26, 7.76, 7.82], [3.97, 7.69, 7.92], [6.62, 7.72, 7.91], [9.39, 5.32, 8.65], [1.32, 5.25, 8.67], [6.67, 5.18, 8.69], [3.95, 5.16, 8.69], [9.34, 2.69, 9.57], [3.83, 2.62, 9.52], [1.27, 2.66, 9.59], [6.75, 2.82, 9.67], [3.93, 0.14, 10.54], [6.58, 0.09, 10.37], [9.27, 0.33, 10.6], [1.41, 0.3, 10.8], [1.38, 6.21, 11.07], [9.26, 6.33, 11.05], [3.92, 6.02, 11.17], [6.69, 5.94, 11.17], [4.18, 3.67, 12.18], [1.69, 3.4, 12.29], [8.78, 3.35, 12.26], [1.54, -0.32, 14.36], [7.04, 1.37, 12.38], [1.32, 5.69, 13.53], [9.31, 5.78, 13.53], [6.68, 5.73, 13.54], [3.93, 5.84, 13.58], [9.1, 8.1, 14.39], [6.54, 8.36, 14.34], [4.02, 8.39, 14.27], [1.51, 2.48, 15.36], [9.14, 2.5, 15.39], [6.6, 2.46, 15.22], [4.02, 2.39, 15.35], [1.38, 4.93, 16.02], [4.0, 4.92, 16.04], [9.3, 4.96, 16.06], [6.66, 4.95, 16.06], [9.31, 7.45, 16.9], [6.62, 7.44, 16.89], [4.02, 7.44, 16.87], [1.33, 7.43, 16.91], [9.3, 1.54, 17.74], [6.65, 1.56, 17.74], [1.34, 1.54, 17.75], [4.0, 1.54, 17.75], [9.3, 4.06, 18.53], [1.34, 4.07, 18.55], [6.66, 4.1, 18.6], [3.99, 4.08, 18.61], [1.35, 6.58, 19.42], [9.31, 6.6, 19.42], [6.66, 6.6, 19.46], [3.99, 6.59, 19.45], [9.3, 0.7, 20.23], [1.36, 0.67, 20.25], [6.64, 0.72, 20.28], [4.01, 0.72, 20.3], [1.28, 3.16, 21.06], [9.33, 3.18, 21.08], [3.93, 3.25, 21.11], [6.69, 3.25, 21.11], [1.32, 5.75, 21.85], [6.74, 5.72, 21.9], [9.33, 5.73, 21.91], [3.96, 5.67, 22.05], [6.66, 8.32, 22.75], [4.03, 8.32, 22.78], [-0.04, 9.69, 13.44]], "top_of_the_easiest_route_A": [[2.72, 0.79, 0.03], [8.02, 0.85, 0.06], [5.47, 6.51, 1.22], [7.83, 4.4, 1.83], [2.63, 4.32, 1.97], [8.08, 4.06, 22.85], [5.45, 6.57, 23.54], [0.08, 6.29, 23.7], [10.61, 3.74, 24.37], [4.04, 4.79, 24.64], [3.66, 7.07, 0.01], [0.06, 6.96, 0.96], [9.3, 2.71, 1.14], [1.3, 2.67, 1.15], [3.94, 2.69, 1.15], [6.72, 2.5, 1.17], [1.42, 0.26, 1.95], [9.24, 0.24, 1.96], [4.04, 0.05, 1.97], [6.64, 0.03, 1.98], [1.36, 8.12, 22.98], [9.35, 8.11, 22.99], [9.25, 2.19, 23.51], [1.4, 2.17, 23.52], [6.73, 2.35, 23.58], [3.94, 2.54, 23.59], [6.38, 4.64, 24.62], [8.87, 5.31, 24.75], [1.8, 5.15, 24.79], [7.25, 7.15, 24.79], [5.32, 1.78, 2.72], [10.61, 1.85, 2.8], [2.65, 7.71, 3.63], [8.0, 7.72, 3.67], [10.6, 5.18, 4.43], [5.3, 5.14, 4.55], [7.94, 2.66, 5.31], [2.66, 2.63, 5.34], [10.63, 0.13, 6.16], [5.29, 0.14, 6.18], [2.65, 6.01, 7.02], [7.98, 6.02, 7.01], [0.02, 3.51, 7.81], [5.3, 3.5, 7.91], [2.6, 0.94, 8.78], [7.96, 0.96, 8.72], [0.02, 7.01, 9.53], [5.3, 6.76, 9.6], [8.17, 4.28, 10.34], [2.54, 4.31, 10.48], [5.22, 1.82, 11.15], [10.46, 2.05, 11.34], [0.08, 4.63, 12.0], [6.52, 3.74, 12.18], [7.86, 7.43, 12.21], [2.64, 7.55, 12.44], [5.08, 2.09, 13.59], [2.81, 4.13, 14.28], [7.94, 4.03, 14.34], [5.46, 6.68, 15.14], [-0.07, 6.6, 15.2], [8.0, 0.7, 16.09], [2.63, 0.72, 16.06], [0.03, 3.25, 16.81], [5.31, 3.28, 16.99], [2.69, 5.8, 17.69], [7.97, 5.74, 17.8], [0.02, 8.28, 18.6], [5.32, 8.28, 18.62], [7.99, 2.38, 19.42], [2.65, 2.39, 19.43], [10.63, 4.88, 20.21], [5.3, 4.91, 20.34], [8.03, 7.47, 21.16], [2.67, 7.45, 21.18], [10.63, 1.37, 21.96], [5.32, 1.63, 22.04], [2.45, 4.04, 22.78], [9.26, 6.0, 2.78], [1.36, 5.99, 2.81], [3.97, 5.97, 2.87], [6.68, 6.0, 3.0], [9.23, 3.53, 3.61], [6.61, 3.48, 3.65], [1.34, 3.5, 3.66], [3.98, 3.47, 3.66], [1.32, 0.98, 4.49], [4.0, 0.98, 4.48], [6.62, 0.97, 4.5], [9.31, 1.0, 4.5], [1.32, 6.85, 5.31], [3.97, 6.85, 5.33], [9.3, 6.86, 5.34], [6.64, 6.86, 5.36], [1.33, 4.34, 6.13], [9.29, 4.34, 6.14], [3.97, 4.31, 6.21], [6.64, 4.32, 6.21], [9.29, 1.82, 6.99], [1.34, 1.81, 7.02], [3.96, 1.8, 7.07], [6.63, 1.82, 7.04], [1.34, 7.7, 7.81], [9.28, 7.72, 7.83], [3.97, 7.69, 7.87], [6.61, 7.67, 7.85], [9.35, 5.21, 8.64], [1.31, 5.2, 8.68], [6.7, 5.13, 8.67], [3.91, 5.13, 8.71], [9.32, 2.61, 9.41], [3.92, 2.68, 9.54], [1.27, 2.66, 9.56], [6.64, 2.71, 9.62], [3.97, 0.08, 10.37], [6.61, 0.06, 10.26], [9.26, 0.2, 10.51], [1.27, 0.27, 10.59], [1.38, 6.2, 11.09], [9.27, 6.12, 11.06], [3.9, 6.04, 11.17], [6.66, 5.8, 11.11], [4.19, 3.8, 12.22], [1.72, 3.03, 12.43], [8.83, 3.35, 12.4], [3.36, 1.26, 12.4], [10.52, 1.37, 13.44], [1.32, 5.78, 13.55], [9.31, 5.71, 13.53], [6.62, 5.64, 13.52], [3.97, 5.98, 13.6], [1.41, 8.19, 14.35], [7.8, 7.65, 14.5], [4.07, 8.43, 14.41], [1.42, 2.48, 15.18], [9.25, 2.39, 15.19], [6.64, 2.42, 15.31], [3.94, 2.46, 15.42], [1.36, 4.95, 16.02], [4.06, 4.99, 16.06], [9.25, 4.89, 16.05], [6.67, 4.91, 16.1], [9.31, 7.4, 16.97], [6.65, 7.43, 16.98], [4.04, 7.47, 16.88], [1.31, 7.45, 16.89], [9.34, 1.56, 17.73], [6.65, 1.55, 17.75], [1.33, 1.56, 17.74], [3.98, 1.55, 17.78], [9.32, 4.04, 18.54], [1.35, 4.08, 18.53], [6.65, 4.08, 18.64], [3.97, 4.11, 18.63], [1.36, 6.59, 19.42], [9.32, 6.6, 19.44], [6.65, 6.6, 19.49], [3.99, 6.6, 19.47], [9.31, 0.7, 20.24], [1.37, 0.68, 20.26], [6.64, 0.73, 20.29], [4.0, 0.73, 20.31], [1.28, 3.17, 21.07], [9.34, 3.18, 21.08], [3.92, 3.26, 21.12], [6.7, 3.25, 21.11], [1.32, 5.75, 21.85], [6.74, 5.71, 21.9], [9.34, 5.73, 21.91], [3.95, 5.67, 22.06], [6.66, 8.32, 22.76], [4.03, 8.32, 22.79], [6.78, 1.0, 12.6]]}, "notes_on_the_results": {"doubts": ["For Cl in place of Si, with one Si vacancy, at the boundary: the final single point at its highest point along [001] is magnetic, which lowers it by 0.09 eV in r²SCAN, and it wasn't relaxed in that state.", "For Cl in place of Si, with one Si vacancy, at the boundary: the final single point at its highest point along [1-30] is magnetic, which lowers it by 0.05 eV in r²SCAN, and it wasn't relaxed in that state."]}, "run_times": ["search for forms and paths on the learned potential PET-MAD, 4 runs (173 atoms): 45 to 9,962 s each on 16 vCPUs (AMD EPYC, AMD EPYC 9755).", "r²SCAN relaxations of forms, paths and saddles in the DFT code, 125 runs (95 to 173 atoms): 232 to 3,818 s each on 8 vCPUs (AMD EPYC, AMD EPYC 9755, Intel Xeon, Intel Xeon 6975P-C).", "search for forms and paths on the learned potential PET-MAD, 21 runs (95 to 173 atoms): 2 to 3,707 s each on 8 vCPUs (AMD EPYC, AMD EPYC 9755, Intel Xeon).", "r²SCAN relaxations of forms, paths and saddles in the DFT code, 28 runs (173 atoms): 2 to 34 s each on one H100.", "force constants on the learned potential PET-MAD, from which DFT's optimiser starts, 20 runs (173 atoms): 53 to 108 s each on 8 vCPUs (AMD EPYC 9755).", "r²SCAN single point, with a search for lower electronic states, in the DFT code, 15 runs (173 atoms): 45 to 81 s each on one H100.", "PBEsol stresses of the perfect crystal, for its lattice, in the DFT code (3 atoms): 6 s on 16 vCPUs (AMD EPYC).", "PBEsol single point, with a search for lower electronic states, in the DFT code, 5 runs (173 atoms): 22 to 36 s each on one H100.", "RPBE stresses of the perfect crystal, for its lattice, in the DFT code (3 atoms): 6 s on 16 vCPUs (AMD EPYC).", "RPBE single point, with a search for lower electronic states, in the DFT code, 5 runs (173 atoms): 28 to 41 s each on one H100.", "r²SCAN single point, with a search for lower electronic states, in the DFT code (174 atoms): 42 s on one H200.", "PBEsol single point, with a search for lower electronic states, in the DFT code (174 atoms): 25 s on one H200.", "RPBE single point, with a search for lower electronic states, in the DFT code (174 atoms): 19 s on one H200.", "r²SCAN single point, with a search for lower electronic states, in the DFT code, 5 runs (95 to 96 atoms): 340 to 510 s each on 8 vCPUs (AMD EPYC).", "PBEsol single point, with a search for lower electronic states, in the DFT code, 3 runs (95 to 96 atoms): 139 to 158 s each on 8 vCPUs (AMD EPYC).", "RPBE single point, with a search for lower electronic states, in the DFT code, 3 runs (95 to 96 atoms): 137 to 169 s each on 8 vCPUs (AMD EPYC)."]}